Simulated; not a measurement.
{"formula": "Rb3YF6", "space_group": "Fm-3m", "property": "electric field gradients and quadrupole couplings", "method": {"name": "r²SCAN", "program": "dft", "known_error": "In our tests on 74 crystals, 83 quadrupole couplings of various elements lay typically 10% from the measured ones, and within 25% four times in five, though small ones can be far off."}, "notes": ["The gradients are for atoms at rest. Vzz is the tensor's principal value of largest size. A site's number counts its element's sites in the structure's order.", "The remaining notes are on the crystal's structure and ground state.", "The gap of a halide in r²SCAN is typically 25 to 35% too narrow, by our tests."], "values": {"sites": {"Rb1": {"Vzz_1e21_V_per_m2": 0.0}, "Rb2": {"Vzz_1e21_V_per_m2": 0.0}, "Y": {"Vzz_1e21_V_per_m2": 0.0}, "F": {"Vzz_1e21_V_per_m2": -0.99, "asymmetry": 0.0, "Vzz_axis": "along ⟨100⟩ (towards a neighbouring Y)"}}}, "structure": {"cell": {"a": 9.566}, "sites": [["Rb", "4a", 0, 0, 0], ["Rb", "8c", 0.25, 0.25, 0.25], ["Y", "4b", 0.5, 0.5, 0.5], ["F", "24e", 0.2745, 0, 0]], "relaxed_in": "r²SCAN", "starting_structure": "a calculated one from the Materials Cloud three-dimensional crystals database, as copied in the data set Massive Atomic Diversity"}, "ground_state": {"method": "r²SCAN", "program": "dft", "energy_above_hull_meV_per_atom": 66, "magnetic_order": "none"}, "notes_on_the_results": {"notes": ["Among the atoms of F, Vzz lies along 3 different directions.", "By Löwdin's projections, F's p orbital along the axis of Vzz holds 1.90 electrons, and the two across it 1.92 each on average. These counts move charge from anions to cations, so they compare only between sites with like neighbours, and to about 0.03 electron. In our tests an imbalance of under 0.2 electron followed the gradient poorly.", "The remaining notes are on the crystal's structure and ground state.", "Another structure of this formula, one built by analogy with a form of K₃YF₆, in space group P2_1/c, lies 57 meV per atom below the crystal."]}, "run_times": {"this_property": ["r²SCAN single point with electric field gradients (10 atoms, 6×6×6 k-mesh): 4 s on 4 vCPUs (AMD EPYC).", "r²SCAN single point (10 atoms, 6×6×6 k-mesh): 6 s on 4 vCPUs (AMD EPYC).", "Together these used 40 vCPU-seconds."]}}